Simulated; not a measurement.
{"subject": "Diffusion of the Al vacancy along the coincidence interface of RuAl(110) with O-terminated α-quartz SiO2(0001)", "series": ["Vacancies, alone or with a guest, diffusing along the coincidence interface of RuAl(110) with O-terminated α-quartz SiO2(0001), in which the moving element changes", "Diffusion of the Al vacancy along interfaces of RuAl (CsCl type), in which the liner or cap changes"], "method": "Plane-wave PAW r²SCAN, at a cutoff of 540 eV, with no spin–orbit coupling, zero-point energy, tunnelling or entropy. The periodic cell has 234 sites and one defect, 8.4 Å from its images. Its size is fixed, as are the atoms at its second interface, 13.8 Å away through the RuAl and 10.7 Å on the other side. The perfect crystal's cell has 128 sites, and meshes that are about as dense. A learned potential proposed the defect's forms and the hops between them, some of several atoms at once, from 4.5 Å into the RuAl, where heights are negative, to 1.0 Å beyond the interface. An optimiser of ours then relaxed on r²SCAN's forces the forms that might be lowest, and the forms and saddles of the lowest routes, aiming at 0.03 eV/Å, on 3 k-points and with a Gaussian smearing of 0.25 eV. Those runs had no spin. Hops in which atoms pass from site to site in a ring round the cell, or that take an antisite about half its width from the rest of the defect, were left out. Each relaxed hop was traced from end to end, in steps that move no atom by more than about 1 Å, so a short one may have no points but its ends and its top. No frequencies were calculated. Each energy is a single point on 19 k-points, with a search for lower electronic states, extrapolated from a smearing of 0.15 eV. There the program solves a few k-points and interpolates to the rest, and the search's trials take a coarser mesh. The other methods are such single points on r²SCAN's deciding structures, on 19 k-points, scaled to their own volume of RuAl: PBEsol (510 eV, lengths × 0.9975) and RPBE (510 eV, lengths × 1.0131). Lengths, charges and moments are r²SCAN's. A route is a chain of hops that carries the defect on without end, at least partly along the named direction, and its migration barrier is its highest point over that defect's lowest form. Either element could hop into the vacancy, making antisites near it (up to three in the search's starts), so the defect is any such group that lacks one Al atom, and it travels whole. Routes that need a second vacancy are left out. The clean interface has the crystal's composition, and a strongly bound defect may mean that a real one doesn't. Each migration barrier counts from the lowest state in its own cell, so where the interface binds the mover it can have a higher one than the crystal and still carry more.", "known_errors": "In random cases without a gap, a second search, twice as hard and on another potential, changed the easiest direction's value by 0.03 eV on average (2% of the mean value), and by over 0.1 eV in 4 of 32, and the other direction's by 0.02 eV on average (1% of the mean value), and by over 0.1 eV in 3 of 32. In tests, mostly of metals' grain boundaries, a new search in a cell of about twice the area changed the easiest direction's value by 0.15 eV on average (8% of the mean value), and by over 0.1 eV in 7 of 12, and the other direction's by 0.13 eV on average (6% of the mean value), and by over 0.1 eV in 3 of 11. One ordered boundary or interface at 0 K isn't a real one, which is more disordered and has many routes. ", "lab_check": "This sort missed its lab check, of activation energies along wires' interfaces. Differences between liners or caps were off by 0.39 eV, or 128% of their measured size. Real liners and caps are often amorphous, and ours are crystals.", "clean_interface": {"method": "r²SCAN", "surface_cells_of_wire_and_partner": [10, 6], "angle_between_their_shortest_lattice_vectors_deg": 0.0, "wire_strain_percent": 0, "partner_principal_strains_percent": [1.1, -1.0], "wire_thickness_A": 13.8, "partner_thickness_A": 10.7, "wire_atoms_in_a_full_layer": 20, "wire_atoms_added_at_the_interface": 12, "wires_outer_layers": [{"atoms": 12, "spacing_from_the_partners_first_layer_A": 1.12}], "pairs_across_the_interface": {"Al-O": {"shortest_A": 1.73, "within_2.24_A": {"pairs_per_nm2": 15.1, "mean_A": 1.89}}, "Al-Si": {"shortest_A": 2.64, "within_2.78_A": {"pairs_per_nm2": 0.8, "mean_A": 2.64}}, "Ru-O": {"shortest_A": 2.17, "within_2.54_A": {"pairs_per_nm2": 1.6, "mean_A": 2.18}}, "Ru-Si": {"shortest_A": 3.04, "within_3.08_A": {"pairs_per_nm2": 0.8, "mean_A": 3.04}}}, "work_of_separation_J_m2": 6.27, "parted_face": "The faces keep the interface's own arrangement or number of atoms, so they aren't both perfect.", "work_of_adhesion_against_a_perfect_face_J_m2": 5.44, "work_of_parting_one_layer_within_the_wire_J_m2": 3.55, "bonds_that_the_partners_bare_face_formed_A": {"O-O": [1.61, 1.61, 1.61, 1.61, 1.61, 1.62]}, "partner": "Every layer of it has distorted, by 0.17 to 1.03 Å.", "doubts": ["Some of these results are doubtful; see the notes after them."], "found_by": "learned potentials' searches over translations and the number of the wire's formula units, with the lowest forms relaxed in r²SCAN. The orientation and termination were chosen, and the interface was kept sharp.", "antisites": "The clean interface already has Ru on sites of the crystal's Al (2.4 to 2.6 Å from the plane). Sites here are named by their atoms in the clean cell. So a guest or vacancy in such an atom's place is really on the other sublattice, and its binding includes that antisite's removal, while the other element in its place restores the crystal's order.", "notes_on_the_results": {"doubts": ["It has an electronic state 0.10 eV a cell below the one in which it was relaxed."]}}, "doubts": ["Some of these results are doubtful; see the notes after them."], "in_the_perfect_crystal": [{"defect": "the Al vacancy", "searched": {"PET-MAD": {"starts": 131, "forms": 96, "paths": 316}, "r²SCAN": {"forms": 9, "paths": 2, "further_tops_looked_at": 2}}, "forms": [{"form": "A", "antisites": ["Ru on Al, 4.9 Å from the empty site"], "element_of_the_empty_site": "Ru", "emptiest_Ru_site_before_it_was_emptied": {"neighbours_A": {"Al": [2.58, 2.58, 2.58, 2.58, 2.58, 2.58, 2.58, 2.58], "Ru": [2.98, 2.98, 2.98, 2.98, 2.98, 2.98]}, "next_atom_beyond_those_A": 4.22, "Voronoi_volume_A3": 13.3}, "nearest_atom_to_that_site_now_A": 2.59, "over_the_lowest_form_eV": {"r²SCAN": 0.0}}, {"form": "B", "antisites": ["Ru on Al, 2.6 Å from the empty site"], "element_of_the_empty_site": "Ru", "emptiest_Ru_site_before_it_was_emptied": {"neighbours_A": {"Al": [2.58, 2.58, 2.58, 2.58, 2.58, 2.58, 2.58, 2.58], "Ru": [2.98, 2.98, 2.98, 2.98, 2.98, 2.98]}, "next_atom_beyond_those_A": 4.22, "Voronoi_volume_A3": 13.3}, "nearest_atom_to_that_site_now_A": 2.34, "over_the_lowest_form_eV": {"r²SCAN": 0.01}}, {"form": "C", "emptiest_Al_site_before_it_was_emptied": {"neighbours_A": {"Ru": [2.58, 2.58, 2.58, 2.58, 2.58, 2.58, 2.58, 2.58], "Al": [2.98, 2.98, 2.98, 2.98, 2.98, 2.98]}, "next_atom_beyond_those_A": 4.22, "Voronoi_volume_A3": 13.3}, "nearest_atom_to_that_site_now_A": 2.48, "over_the_lowest_form_eV": {"r²SCAN": 0.76}}, {"form": "D", "antisites": ["Al on Ru, 3.0 Å from the empty site", "Ru on Al, 2.6 Å from the empty site", "Ru on Al, 2.6 Å from the empty site"], "element_of_the_empty_site": "Ru", "emptiest_Ru_site_before_it_was_emptied": {"neighbours_A": {"Al": [2.58, 2.58, 2.58, 2.58, 2.58, 2.58, 2.58, 2.58], "Ru": [2.98, 2.98, 2.98, 2.98, 2.98, 2.98]}, "next_atom_beyond_those_A": 4.22, "Voronoi_volume_A3": 13.3}, "nearest_atom_to_that_site_now_A": 2.39, "over_the_lowest_form_eV": {"r²SCAN": 1.12}}, {"form": "E", "antisites": ["Al on Ru, 4.2 Å from the empty site", "Ru on Al, 2.6 Å from the empty site", "Ru on Al, 2.6 Å from the empty site"], "element_of_the_empty_site": "Ru", "emptiest_Ru_site_before_it_was_emptied": {"neighbours_A": {"Al": [2.58, 2.58, 2.58, 2.58, 2.58, 2.58, 2.58, 2.58], "Ru": [2.98, 2.98, 2.98, 2.98, 2.98, 2.98]}, "next_atom_beyond_those_A": 4.22, "Voronoi_volume_A3": 13.3}, "nearest_atom_to_that_site_now_A": 2.31, "over_the_lowest_form_eV": {"r²SCAN": 1.13}}, {"form": "F", "antisites": ["Al on Ru, 4.2 Å from the empty site", "Ru on Al, 2.6 Å from the empty site", "Ru on Al, 2.6 Å from the empty site"], "element_of_the_empty_site": "Ru", "emptiest_Ru_site_before_it_was_emptied": {"neighbours_A": {"Al": [2.58, 2.58, 2.58, 2.58, 2.58, 2.58, 2.58, 2.58], "Ru": [2.98, 2.98, 2.98, 2.98, 2.98, 2.98]}, "next_atom_beyond_those_A": 4.22, "Voronoi_volume_A3": 13.3}, "nearest_atom_to_that_site_now_A": 2.3, "over_the_lowest_form_eV": {"r²SCAN": 1.36}}, {"form": "G", "antisites": ["Al on Ru, 3.0 Å from the empty site", "Ru on Al, 2.6 Å from the empty site", "Ru on Al, 4.9 Å from the empty site"], "element_of_the_empty_site": "Ru", "emptiest_Ru_site_before_it_was_emptied": {"neighbours_A": {"Al": [2.58, 2.58, 2.58, 2.58, 2.58, 2.58, 2.58, 2.58], "Ru": [2.98, 2.98, 2.98, 2.98, 2.98, 2.98]}, "next_atom_beyond_those_A": 4.22, "Voronoi_volume_A3": 13.3}, "nearest_atom_to_that_site_now_A": 2.54, "over_the_lowest_form_eV": {"r²SCAN": 1.44}}, {"form": "H", "antisites": ["Al on Ru, 3.0 Å from the empty site", "Ru on Al, 2.6 Å from the empty site", "Ru on Al, 2.6 Å from the empty site"], "element_of_the_empty_site": "Ru", "emptiest_Ru_site_before_it_was_emptied": {"neighbours_A": {"Al": [2.58, 2.58, 2.58, 2.58, 2.58, 2.58, 2.58, 2.58], "Ru": [2.98, 2.98, 2.98, 2.98, 2.98, 2.98]}, "next_atom_beyond_those_A": 4.22, "Voronoi_volume_A3": 13.3}, "nearest_atom_to_that_site_now_A": 2.35, "over_the_lowest_form_eV": {"r²SCAN": 1.72}}], "main_hops": [{"hop": 1, "between_forms": ["C", "B"], "atoms_that_move_A": [["Ru", 2.24]], "Ru_at_the_top": {"neighbours_A": {"Ru": [2.47, 2.48, 2.48], "Al": [2.61, 2.61, 2.61]}, "next_atom_beyond_those_A": 3.16, "Voronoi_volume_A3": 16.4, "Bader_charge_e": -0.6, "moment_muB": 0.2}, "top_over_its_two_ends_eV": {"r²SCAN": [0.73, 1.49]}, "top_over_the_lowest_form_eV": {"r²SCAN": 1.5}}, {"hop": 2, "between_forms": ["H", "B"], "atoms_that_move_A": [["Al", 2.66], ["Ru", 2.37]], "Al_at_the_top": {"neighbours_A": {"Ru": [2.53, 2.59, 2.7, 2.7, 2.83, 3.02, 3.03], "Al": [2.65, 2.69, 2.69, 2.73, 2.75, 2.76]}, "next_atom_beyond_those_A": 4.09, "Voronoi_volume_A3": 13.9, "Bader_charge_e": 1.49, "moment_muB": -0.0}, "top_over_its_two_ends_eV": {"r²SCAN": [0.89, 2.6]}, "top_over_the_lowest_form_eV": {"r²SCAN": 2.61}}], "lowest_route_in_any_direction": {"hops_in_a_repeat": 4, "repeat_A": 4.21, "highest_hop": 2, "migration_barrier_eV": {"r²SCAN": 2.61, "PBEsol": 2.68, "RPBE": 2.48}}}], "at_the_interface": [{"defect": "the Al vacancy", "searched": {"PET-MAD": {"starts": 799, "forms": 295, "paths": 517}, "r²SCAN": {"forms": 32, "paths": 23, "further_tops_looked_at": 12}}, "forms": [{"form": "A", "antisites": ["Ru on Al, 5.0 Å from the empty site"], "atoms_between_sites": ["Al"], "element_of_the_empty_site": "Ru", "emptiest_Ru_site_before_it_was_emptied": {"height_A": -0.78, "neighbours_A": {"O": [2.19], "Ru": [2.45, 2.63, 2.88], "Al": [2.49, 2.5, 2.59, 2.71, 2.84]}, "next_atom_beyond_those_A": 3.17, "Voronoi_volume_A3": 14.9}, "nearest_atom_to_that_site_now_A": 2.12, "over_the_lowest_form_eV": {"r²SCAN": 0.0}}, {"form": "B", "antisites": ["Ru on Al, 2.5 Å from the empty site"], "atoms_between_sites": ["O"], "element_of_the_empty_site": "Ru", "emptiest_Ru_site_before_it_was_emptied": {"height_A": -0.78, "neighbours_A": {"O": [2.19], "Ru": [2.45, 2.63, 2.88], "Al": [2.49, 2.5, 2.59, 2.71, 2.84]}, "next_atom_beyond_those_A": 3.17, "Voronoi_volume_A3": 14.9}, "nearest_atom_to_that_site_now_A": 2.03, "over_the_lowest_form_eV": {"r²SCAN": 0.28}}, {"form": "C", "antisites": ["Ru on Al, 5.1 Å from the empty site"], "element_of_the_empty_site": "Ru", "emptiest_Ru_site_before_it_was_emptied": {"height_A": -0.78, "neighbours_A": {"O": [2.19], "Ru": [2.45, 2.63, 2.88], "Al": [2.49, 2.5, 2.59, 2.71, 2.84]}, "next_atom_beyond_those_A": 3.17, "Voronoi_volume_A3": 14.9}, "nearest_atom_to_that_site_now_A": 2.15, "over_the_lowest_form_eV": {"r²SCAN": 0.32}}, {"form": "D", "antisites": ["Ru on Al, 6.4 Å from the empty site"], "element_of_the_empty_site": "Ru", "emptiest_Ru_site_before_it_was_emptied": {"height_A": -0.78, "neighbours_A": {"O": [2.17], "Ru": [2.43, 2.46], "Al": [2.52, 2.53, 2.73]}, "next_atom_beyond_those_A": 2.88, "Voronoi_volume_A3": 15.2}, "nearest_atom_to_that_site_now_A": 2.3, "over_the_lowest_form_eV": {"r²SCAN": 0.33}}, {"form": "E", "antisites": ["Ru on Al, 2.5 Å from the empty site"], "element_of_the_empty_site": "Ru", "emptiest_Ru_site_before_it_was_emptied": {"height_A": -0.78, "neighbours_A": {"O": [2.19], "Ru": [2.45, 2.63, 2.88], "Al": [2.49, 2.5, 2.59, 2.71, 2.84]}, "next_atom_beyond_those_A": 3.17, "Voronoi_volume_A3": 14.9}, "nearest_atom_to_that_site_now_A": 2.04, "over_the_lowest_form_eV": {"r²SCAN": 0.34}}, {"form": "F", "antisites": ["Ru on Al, 4.6 Å from the empty site"], "atoms_between_sites": ["Al", "O"], "element_of_the_empty_site": "Ru", "emptiest_Ru_site_before_it_was_emptied": {"height_A": -0.78, "neighbours_A": {"O": [2.19], "Ru": [2.45, 2.63, 2.88], "Al": [2.49, 2.5, 2.59, 2.71, 2.84]}, "next_atom_beyond_those_A": 3.17, "Voronoi_volume_A3": 14.9}, "nearest_atom_to_that_site_now_A": 2.36, "over_the_lowest_form_eV": {"r²SCAN": 0.49}}, {"form": "G", "antisites": ["Ru on Al, 2.5 Å from the empty site"], "atoms_between_sites": ["Al", "O"], "element_of_the_empty_site": "Ru", "emptiest_Ru_site_before_it_was_emptied": {"height_A": -0.78, "neighbours_A": {"O": [2.19], "Ru": [2.45, 2.63, 2.88], "Al": [2.49, 2.5, 2.59, 2.71, 2.84]}, "next_atom_beyond_those_A": 3.17, "Voronoi_volume_A3": 14.9}, "nearest_atom_to_that_site_now_A": 1.83, "host_atoms_well_off_their_sites": 1, "over_the_lowest_form_eV": {"r²SCAN": 0.52}}, {"form": "H", "antisites": ["Ru on Al, 2.5 Å from the empty site"], "atoms_between_sites": ["Al"], "element_of_the_empty_site": "Ru", "emptiest_Ru_site_before_it_was_emptied": {"height_A": -0.78, "neighbours_A": {"O": [2.17], "Ru": [2.43, 2.46], "Al": [2.52, 2.53, 2.73]}, "next_atom_beyond_those_A": 2.88, "Voronoi_volume_A3": 15.2}, "nearest_atom_to_that_site_now_A": 2.08, "host_atoms_well_off_their_sites": 1, "over_the_lowest_form_eV": {"r²SCAN": 0.62}}, {"form": "I", "emptiest_Al_site_before_it_was_emptied": {"height_A": -0.52, "neighbours_A": {"O": [1.85, 1.93]}, "next_atom_beyond_those_A": 2.48, "Voronoi_volume_A3": 15.2}, "nearest_atom_to_that_site_now_A": 2.22, "host_atoms_well_off_their_sites": 1, "over_the_lowest_form_eV": {"r²SCAN": 0.64}}, {"form": "J", "emptiest_Al_site_before_it_was_emptied": {"height_A": -0.64, "neighbours_A": {"O": [1.9, 1.99]}, "next_atom_beyond_those_A": 2.47, "Voronoi_volume_A3": 15.4}, "nearest_atom_to_that_site_now_A": 2.13, "over_the_lowest_form_eV": {"r²SCAN": 0.68}}, {"form": "K", "emptiest_Al_site_before_it_was_emptied": {"height_A": -0.64, "neighbours_A": {"O": [1.9, 1.99]}, "next_atom_beyond_those_A": 2.47, "Voronoi_volume_A3": 15.4}, "nearest_atom_to_that_site_now_A": 2.38, "host_atoms_well_off_their_sites": 1, "over_the_lowest_form_eV": {"r²SCAN": 0.81}}, {"form": "L", "emptiest_Al_site_before_it_was_emptied": {"height_A": -0.47, "neighbours_A": {"O": [1.88, 1.94]}, "next_atom_beyond_those_A": 2.52, "Voronoi_volume_A3": 14.9}, "nearest_atom_to_that_site_now_A": 2.09, "host_atoms_well_off_their_sites": 1, "over_the_lowest_form_eV": {"r²SCAN": 0.84}}, {"form": "M", "emptiest_Al_site_before_it_was_emptied": {"height_A": -0.73, "neighbours_A": {"O": [1.85]}, "next_atom_beyond_those_A": 2.4, "Voronoi_volume_A3": 15.8}, "nearest_atom_to_that_site_now_A": 2.28, "over_the_lowest_form_eV": {"r²SCAN": 1.08}}, {"form": "N", "antisites": ["Ru on Al, 2.5 Å from the empty site"], "atoms_between_sites": ["Al", "Al", "Al", "Ru"], "element_of_the_empty_site": "Ru", "emptiest_Ru_site_before_it_was_emptied": {"height_A": -0.78, "neighbours_A": {"O": [2.19], "Ru": [2.45, 2.63, 2.88], "Al": [2.49, 2.5, 2.59, 2.71, 2.84]}, "next_atom_beyond_those_A": 3.17, "Voronoi_volume_A3": 14.9}, "nearest_atom_to_that_site_now_A": 2.14, "host_atoms_well_off_their_sites": 1, "over_the_lowest_form_eV": {"r²SCAN": 1.12}}, {"form": "O", "antisites": ["Al on Ru, 2.5 Å from the empty site", "Ru on Al, 4.4 Å from the empty site"], "atoms_between_sites": ["Al", "O"], "element_of_the_empty_site": "Al", "emptiest_Al_site_before_it_was_emptied": {"height_A": -0.62, "neighbours_A": {"O": [1.89]}, "next_atom_beyond_those_A": 2.47, "Voronoi_volume_A3": 15.4}, "nearest_atom_to_that_site_now_A": 2.11, "host_atoms_well_off_their_sites": 1, "over_the_lowest_form_eV": {"r²SCAN": 1.16}}, {"form": "P", "emptiest_Al_site_before_it_was_emptied": {"height_A": -0.52, "neighbours_A": {"O": [1.73, 1.94]}, "next_atom_beyond_those_A": 2.46, "Voronoi_volume_A3": 13.8}, "nearest_atom_to_that_site_now_A": 1.83, "host_atoms_well_off_their_sites": 1, "over_the_lowest_form_eV": {"r²SCAN": 1.49}}, {"form": "Q", "emptiest_Al_site_before_it_was_emptied": {"height_A": -0.32, "neighbours_A": {"O": [1.89, 1.95, 2.14]}, "next_atom_beyond_those_A": 2.63, "Voronoi_volume_A3": 12.7}, "nearest_atom_to_that_site_now_A": 2.28, "host_atoms_well_off_their_sites": 1, "over_the_lowest_form_eV": {"r²SCAN": 1.73}}, {"form": "R", "emptiest_Al_site_before_it_was_emptied": {"height_A": -0.73, "neighbours_A": {"O": [1.85]}, "next_atom_beyond_those_A": 2.4, "Voronoi_volume_A3": 15.8}, "nearest_atom_to_that_site_now_A": 2.21, "host_atoms_well_off_their_sites": 3, "over_the_lowest_form_eV": {"r²SCAN": 2.15}}], "main_hops": [{"hop": 1, "between_forms": ["I", "P"], "atoms_that_move_A": [["Al", 2.94]], "Al_at_the_top": {"height_A": -0.44, "neighbours_A": {"O": [1.73, 2.02, 2.16]}, "next_atom_beyond_those_A": 2.64, "Voronoi_volume_A3": 13.3, "Bader_charge_e": 1.82, "moment_muB": -0.0}, "top_over_its_two_ends_eV": {"r²SCAN": [1.4, 0.55]}, "top_over_the_lowest_form_eV": {"r²SCAN": 2.03}}, {"hop": 2, "between_forms": ["K", "R"], "atoms_that_move_A": [["Al", 1.68]], "Al_at_the_top": {"height_A": -0.58, "neighbours_A": {"O": [1.74]}, "next_atom_beyond_those_A": 2.28, "Voronoi_volume_A3": 15.7, "Bader_charge_e": 2.03, "moment_muB": 0.0}, "top_over_its_two_ends_eV": {"r²SCAN": [1.41, 0.07]}, "top_over_the_lowest_form_eV": {"r²SCAN": 2.22}}, {"hop": 3, "between_forms": ["N", "J"], "atoms_that_move_A": [["Ru", 2.28], ["Al", 2.06]], "Ru_at_the_top": {"height_A": -1.15, "neighbours_A": {"Ru": [2.4, 2.5, 2.59], "Al": [2.51, 2.74, 2.75, 3.03], "O": [2.75, 2.93]}, "next_atom_beyond_those_A": 3.25, "Voronoi_volume_A3": 16.3, "Bader_charge_e": -0.59, "moment_muB": 1.16}, "top_over_its_two_ends_eV": {"r²SCAN": [1.14, 1.58]}, "top_over_the_lowest_form_eV": {"r²SCAN": 2.26}}, {"hop": 4, "between_forms": ["R", "M"], "atoms_that_move_A": [["Al", 2.34], ["Al", 1.38], ["O", 1.03]], "Al_at_the_top": {"height_A": -0.72, "neighbours_A": {"O": [1.69]}, "next_atom_beyond_those_A": 2.43, "Voronoi_volume_A3": 17.6, "Bader_charge_e": 2.05, "moment_muB": 0.0}, "top_over_its_two_ends_eV": {"r²SCAN": [0.21, 1.27]}, "top_over_the_lowest_form_eV": {"r²SCAN": 2.36}}, {"hop": 5, "between_forms": ["B", "O"], "atoms_that_move_A": [["Ru", 2.62], ["Al", 2.34], ["Ru", 2.29]], "Ru_at_the_top": {"height_A": -2.62, "neighbours_A": {"Al": [2.37, 2.62, 2.66], "Ru": [2.44, 2.48, 2.51, 2.66, 2.94, 2.95, 2.96]}, "next_atom_beyond_those_A": 3.36, "Voronoi_volume_A3": 14.2, "Bader_charge_e": -0.93, "moment_muB": 0.31}, "top_over_its_two_ends_eV": {"r²SCAN": [2.16, 1.28]}, "top_over_the_lowest_form_eV": {"r²SCAN": 2.44}}, {"hop": 6, "between_forms": ["L", "Q"], "atoms_that_move_A": [["Al", 3.44], ["Al", 1.78], ["O", 1.22], ["O", 0.98]], "Al_at_the_top": {"height_A": -0.78, "neighbours_A": {"O": [1.68]}, "next_atom_beyond_those_A": 2.36, "Voronoi_volume_A3": 18.5, "Bader_charge_e": 2.05, "moment_muB": -0.0}, "top_over_its_two_ends_eV": {"r²SCAN": [1.62, 0.73]}, "top_over_the_lowest_form_eV": {"r²SCAN": 2.46}}], "lowest_route_along_[001]": {"hops_in_a_repeat": 13, "repeat_A": {"[001]": 14.91, "[1-10]": 8.44}, "highest_hop": 6, "migration_barrier_eV": {"r²SCAN": 2.46, "PBEsol": 2.7, "RPBE": 2.22}}, "lowest_route_along_[1-10]": {"hops_in_a_repeat": 12, "repeat_A": {"[001]": 0.0, "[1-10]": 8.44}, "highest_hop": 5, "migration_barrier_eV": {"r²SCAN": 2.44, "PBEsol": 2.38, "RPBE": 2.22}}}], "result": {"in the perfect crystal": {"migration_barrier_eV": {"r²SCAN": 2.61, "PBEsol": 2.68, "RPBE": 2.48}}, "along [001]": {"migration_barrier_eV": {"r²SCAN": 2.46, "PBEsol": 2.7, "RPBE": 2.22}}, "along [1-10]": {"migration_barrier_eV": {"r²SCAN": 2.44, "PBEsol": 2.38, "RPBE": 2.22}}, "segregation_energy_eV_negative_if_bound": {"r²SCAN": -2.44, "PBEsol": -2.41, "RPBE": -2.45}, "easiest_top_over_the_lowest_state_in_the_perfect_crystal_eV": {"r²SCAN": 0.0, "PBEsol": -0.03, "RPBE": -0.22}, "easiest_direction_less_the_perfect_crystal_eV": {"r²SCAN": -0.17, "PBEsol": -0.31, "RPBE": -0.26}, "agreement": "The methods agree on the sign. In r²SCAN, PBEsol and RPBE the migration barrier is lower along the interface. They span 0.14 eV, or 45% of the largest.", "with_the_segregation_energy_counted": {"about": "That difference plus the segregation energy is the change in the activation energy of the flux that this defect carries, while it's dilute and in equilibrium with the perfect crystal. A strongly bound one soon fills its sites, and then gains less. Another defect may carry more.", "easiest_direction_less_the_perfect_crystal_eV": {"r²SCAN": -2.61, "PBEsol": -2.72, "RPBE": -2.7}, "agreement": "The methods agree on the sign. In r²SCAN, PBEsol and RPBE that flux has a lower activation energy along the interface. They span 0.11 eV, or 4% of the largest."}, "log10_rates": {"about": "The common logarithm of (kT/h) exp(−E/kT), per second, with that migration barrier as E. The prefactor is assumed, and entropies and correlation are left out, so it may be off by a few powers of ten. It's for a defect that is already there.", "at_100_C": {"easiest direction": {"r²SCAN": -20.1, "PBEsol": -19.3, "RPBE": -17.1, "spread": 3.0}, "perfect crystal": {"r²SCAN": -22.4, "PBEsol": -23.3, "RPBE": -20.6, "spread": 2.7}}, "at_400_C": {"easiest direction": {"r²SCAN": -5.1, "PBEsol": -4.7, "RPBE": -3.5, "spread": 1.6}, "perfect crystal": {"r²SCAN": -6.4, "PBEsol": -6.9, "RPBE": -5.4, "spread": 1.5}}}}, "structures": {"of": "the Al vacancy, at the interface, relaxed in r²SCAN", "cell_A": [[0.0, 8.4365, 0.0], [-14.9137, 0.0, 0.0], [-0.4803, -0.4658, 24.4985]], "interface_at_z_A": 12.25, "symbols": "Ru Ru Ru Ru Ru Ru Ru Ru Ru Ru Si Si Si Si Si Si O O O O O O O O O O O O Al Al Al Al Al Al Al Al Al Al Ru Ru Ru Ru Ru Ru Ru Ru Ru Ru Ru Ru Ru Ru Ru Ru Ru Ru Ru Ru Ru Ru Ru Ru Ru Ru Ru Ru Ru Ru Ru Ru Ru Ru Ru Ru Ru Ru Ru Ru Ru Ru Ru Ru Ru Ru Ru Ru Ru Ru O O O O O O O O O O O O Si Si Si Si Si Si O O O O O O O O O O O O Si Si Si Si Si Si O O O O O O O O O O O O Si Si Si Si Si Si O O O O O O O O O O O O Si Si Si Si Si Si O O O O O O O O O O O O Ru Ru Ru Ru Ru Ru Al Al Al Al Al Al Al Al Al Al Al Al Al Al Al Al Al Al Al Al Al Al Al Al Al Al Al Al Al Al Al Al Al Al Al Al Al Al Al Al Al Al Al Al Al Al Al Al Al Al Al Al Al Al Al", "lowest_form_A": [[2.06, -0.82, 23.58], [2.19, -5.2, 23.88], [5.43, -0.89, 23.56], [4.87, -5.05, 23.5], [8.08, -0.75, 23.67], [8.36, -5.07, 23.51], [11.22, -0.86, 23.61], [11.17, -5.09, 23.8], [14.09, -0.95, 23.8], [14.11, -5.05, 23.71], [0.29, -2.57, 21.15], [5.18, -2.75, 21.06], [10.23, -2.83, 21.06], [2.67, -6.99, 21.08], [7.71, -7.05, 21.05], [12.63, -6.87, 21.21], [1.59, -2.43, 22.08], [6.38, -2.33, 22.07], [11.56, -2.48, 21.91], [3.97, -6.7, 22.0], [8.97, -6.5, 21.9], [13.91, -6.81, 22.22], [4.13, -3.53, 22.04], [9.16, -3.43, 22.13], [14.15, -3.05, 22.34], [6.81, -7.83, 22.19], [11.47, -7.27, 22.32], [1.57, -7.72, 22.04], [3.82, -7.45, 23.64], [3.66, -2.78, 23.63], [6.61, -6.88, 23.72], [6.68, -3.21, 23.64], [9.74, -7.26, 23.38], [9.58, -2.79, 23.76], [12.68, -7.21, 23.81], [12.56, -3.02, 23.34], [0.52, -7.18, 23.4], [0.78, -3.08, 23.68], [2.67, -6.61, 1.05], [2.7, -2.5, 1.18], [5.65, -6.7, 1.18], [5.67, -2.47, 1.14], [8.67, -6.71, 1.1], [8.61, -2.46, 1.18], [11.58, -6.67, 1.18], [11.67, -2.52, 1.11], [14.67, -6.73, 1.2], [14.57, -2.42, 1.14], [2.68, -4.58, 3.33], [2.71, -0.37, 3.32], [5.69, -4.6, 3.34], [5.64, -0.36, 3.3], [8.62, -4.57, 3.29], [8.66, -0.37, 3.31], [11.63, -4.59, 3.31], [11.6, -0.36, 3.31], [14.61, -4.58, 3.37], [14.63, -0.37, 3.29], [2.69, -2.45, 5.48], [2.67, -6.73, 5.47], [5.65, -2.5, 5.47], [5.66, -6.68, 5.45], [8.65, -2.44, 5.41], [8.64, -6.69, 5.42], [11.63, -2.43, 5.42], [11.63, -6.69, 5.42], [14.61, -2.47, 5.43], [14.62, -6.68, 5.43], [2.67, -0.39, 7.56], [2.74, -4.6, 7.7], [5.64, -0.36, 7.69], [5.66, -4.62, 7.5], [8.64, -0.31, 7.53], [8.64, -4.55, 7.54], [11.7, -0.34, 7.51], [11.58, -4.54, 7.53], [14.62, -0.34, 7.59], [14.63, -4.56, 7.51], [2.63, -6.6, 9.89], [2.57, -2.52, 9.68], [5.68, -6.69, 9.59], [5.77, -2.2, 9.88], [8.66, -6.55, 9.71], [7.03, -4.37, 9.53], [11.7, -6.57, 9.74], [11.56, -2.39, 9.72], [14.54, -6.68, 9.68], [14.6, -2.41, 9.79], [1.4, -3.82, 12.84], [7.46, -4.24, 12.7], [12.64, -4.46, 12.65], [4.41, -8.1, 12.96], [10.13, -8.52, 12.7], [0.45, -0.45, 12.8], [3.02, -1.83, 12.96], [8.44, -1.79, 12.92], [13.08, -1.79, 13.14], [5.92, -6.06, 12.88], [10.39, -5.83, 13.06], [0.0, -6.08, 12.97], [3.69, -0.68, 13.93], [9.06, -0.61, 13.84], [14.09, -0.78, 13.83], [6.48, -4.88, 13.85], [11.43, -4.86, 13.74], [0.86, -4.97, 13.86], [-0.05, -4.14, 14.9], [5.36, -3.87, 14.42], [10.7, -3.54, 14.31], [2.56, -8.36, 14.81], [8.02, -7.93, 14.36], [13.25, -7.91, 14.34], [4.74, -1.41, 14.94], [9.84, -1.21, 15.12], [-0.14, -1.46, 15.13], [7.36, -5.47, 15.05], [12.19, -5.57, 14.97], [2.02, -5.77, 14.69], [0.25, -2.84, 15.83], [5.28, -2.76, 15.62], [10.41, -2.64, 15.63], [2.58, -6.98, 15.63], [7.8, -6.92, 15.62], [12.8, -6.94, 15.56], [1.82, -2.77, 16.2], [6.76, -2.59, 16.23], [11.8, -2.41, 16.42], [4.1, -6.68, 16.14], [9.19, -6.76, 16.42], [14.12, -6.56, 16.4], [4.29, -3.28, 16.8], [9.29, -3.29, 16.61], [14.3, -3.02, 17.16], [6.61, -7.45, 16.57], [11.71, -7.59, 16.55], [1.66, -7.2, 16.94], [2.82, -3.03, 17.44], [7.86, -3.05, 17.34], [12.76, -2.89, 17.62], [5.19, -7.13, 17.27], [10.36, -7.3, 17.39], [0.19, -7.04, 17.57], [2.33, -4.34, 18.25], [7.42, -4.42, 18.08], [12.31, -4.34, 18.12], [4.76, -8.5, 18.03], [9.92, -8.69, 18.07], [14.57, -8.44, 18.18], [2.83, -1.77, 18.45], [7.94, -1.88, 18.46], [12.72, -1.81, 18.82], [5.31, -5.93, 18.34], [10.58, -6.22, 18.58], [0.25, -5.93, 18.73], [3.8, -0.69, 19.17], [8.89, -0.81, 19.19], [13.69, -0.65, 19.37], [6.32, -4.97, 19.16], [11.37, -5.0, 19.25], [1.29, -4.87, 19.37], [0.42, -3.67, 19.99], [5.56, -3.72, 19.82], [10.38, -3.88, 19.84], [2.93, -7.93, 19.8], [8.02, -8.04, 19.81], [12.74, -7.98, 20.06], [4.61, -1.4, 20.36], [9.71, -1.46, 20.4], [-0.22, -1.2, 20.5], [6.99, -5.78, 20.37], [12.3, -5.48, 20.5], [2.1, -5.57, 20.57], [8.65, -2.37, 9.57], [3.95, -0.27, 9.69], [1.32, -0.34, 9.66], [2.76, -4.79, 11.45], [10.23, -0.17, 9.51], [4.49, -4.43, 9.78], [4.28, -4.55, 1.31], [4.17, -0.38, 1.16], [7.15, -4.59, 1.16], [7.13, -0.36, 1.26], [10.07, -4.56, 1.25], [10.16, -0.38, 1.2], [13.17, -4.61, 1.29], [13.05, -0.32, 1.28], [1.09, -4.53, 1.32], [1.27, -0.37, 1.26], [4.19, -2.49, 3.32], [4.16, -6.68, 3.31], [7.12, -2.46, 3.32], [7.17, -6.71, 3.28], [10.16, -2.48, 3.28], [10.11, -6.68, 3.31], [13.11, -2.47, 3.31], [13.12, -6.7, 3.3], [1.19, -2.47, 3.32], [1.22, -6.7, 3.32], [4.22, -0.36, 5.43], [4.12, -4.59, 5.41], [7.12, -0.36, 5.39], [7.2, -4.57, 5.4], [10.14, -0.34, 5.43], [10.14, -4.56, 5.38], [13.16, -0.35, 5.36], [13.09, -4.57, 5.44], [1.15, -0.37, 5.4], [1.24, -4.57, 5.45], [4.13, -6.71, 7.54], [4.19, -2.49, 7.6], [7.19, -6.69, 7.5], [7.16, -2.42, 7.48], [10.15, -6.63, 7.51], [10.15, -2.44, 7.48], [13.12, -6.63, 7.49], [13.13, -2.46, 7.54], [1.19, -6.66, 7.56], [1.15, -2.49, 7.52], [4.5, -6.76, 11.85], [4.06, -2.38, 11.57], [7.19, -5.83, 11.51], [7.44, -2.72, 11.71], [10.11, -4.49, 9.69], [10.0, -1.59, 11.52], [13.11, -4.45, 9.45], [13.1, -0.34, 9.71], [0.98, -4.55, 9.65], [13.44, -5.84, 11.7], [10.17, -6.92, 11.7], [0.82, -7.35, 11.78], [12.95, -2.78, 11.72], [7.34, -0.21, 9.76], [1.29, -2.17, 11.91]], "top_of_the_easiest_route_A": [[2.06, -0.82, 23.58], [2.19, -5.2, 23.88], [5.43, -0.89, 23.56], [4.87, -5.05, 23.5], [8.08, -0.75, 23.67], [8.36, -5.07, 23.51], [11.22, -0.86, 23.61], [11.17, -5.09, 23.8], [14.09, -0.95, 23.8], [14.11, -5.05, 23.71], [0.29, -2.57, 21.15], [5.18, -2.75, 21.06], [10.23, -2.83, 21.06], [2.67, -6.99, 21.08], [7.71, -7.05, 21.05], [12.63, -6.87, 21.21], [1.59, -2.43, 22.08], [6.38, -2.33, 22.07], [11.56, -2.48, 21.91], [3.97, -6.7, 22.0], [8.97, -6.5, 21.9], [13.91, -6.81, 22.22], [4.13, -3.53, 22.04], [9.16, -3.43, 22.13], [14.15, -3.05, 22.34], [6.81, -7.83, 22.19], [11.47, -7.27, 22.32], [1.57, -7.72, 22.04], [3.82, -7.45, 23.64], [3.66, -2.78, 23.63], [6.61, -6.88, 23.72], [6.68, -3.21, 23.64], [9.74, -7.26, 23.38], [9.58, -2.79, 23.76], [12.68, -7.21, 23.81], [12.56, -3.02, 23.34], [0.52, -7.18, 23.4], [0.78, -3.08, 23.68], [2.66, -6.62, 1.05], [2.69, -2.51, 1.18], [5.65, -6.71, 1.18], [5.67, -2.48, 1.14], [8.67, -6.72, 1.1], [8.61, -2.48, 1.18], [11.57, -6.68, 1.19], [11.67, -2.53, 1.12], [14.66, -6.74, 1.2], [14.56, -2.43, 1.15], [2.67, -4.6, 3.33], [2.69, -0.39, 3.29], [5.68, -4.62, 3.34], [5.65, -0.38, 3.3], [8.62, -4.59, 3.29], [8.66, -0.39, 3.32], [11.62, -4.61, 3.32], [11.59, -0.38, 3.32], [14.6, -4.61, 3.37], [14.61, -0.39, 3.3], [2.68, -2.49, 5.48], [2.66, -6.75, 5.46], [5.64, -2.52, 5.48], [5.66, -6.71, 5.44], [8.66, -2.49, 5.4], [8.64, -6.72, 5.44], [11.62, -2.49, 5.42], [11.59, -6.72, 5.41], [14.59, -2.5, 5.44], [14.61, -6.72, 5.43], [2.67, -0.41, 7.55], [2.71, -4.62, 7.64], [5.56, -0.32, 7.55], [5.69, -4.69, 7.48], [8.54, -0.41, 7.6], [8.63, -4.58, 7.6], [11.68, -0.38, 7.51], [11.56, -4.61, 7.53], [14.65, -0.39, 7.58], [14.62, -4.63, 7.51], [2.68, -6.74, 9.92], [2.54, -2.66, 9.72], [5.74, -6.85, 9.63], [6.56, -1.25, 9.63], [8.54, -6.7, 9.9], [6.92, -4.16, 9.61], [11.77, -6.69, 9.78], [11.6, -2.47, 9.71], [14.51, -6.76, 9.69], [14.66, -2.52, 9.77], [1.53, -3.71, 12.84], [7.61, -3.96, 12.95], [12.66, -4.47, 12.65], [4.87, -8.06, 12.86], [10.06, -8.71, 12.69], [0.51, -0.38, 12.78], [3.14, -1.63, 12.88], [7.61, -1.06, 12.87], [13.18, -1.78, 13.1], [5.98, -5.76, 12.88], [10.47, -5.95, 13.12], [0.11, -5.99, 12.95], [3.91, -0.55, 13.77], [8.85, -0.49, 13.8], [14.14, -0.71, 13.78], [6.51, -4.66, 13.96], [11.46, -4.88, 13.74], [0.94, -4.84, 13.84], [-0.06, -4.01, 14.81], [5.33, -3.72, 14.48], [10.66, -3.56, 14.25], [2.77, -8.06, 14.49], [8.23, -7.59, 14.42], [13.24, -7.86, 14.26], [4.79, -1.23, 14.98], [9.48, -1.39, 14.97], [-0.11, -1.33, 15.12], [7.31, -5.29, 15.2], [12.24, -5.51, 15.01], [2.06, -5.58, 14.77], [0.21, -2.75, 15.79], [5.26, -2.6, 15.66], [10.27, -2.68, 15.56], [2.65, -6.87, 15.56], [7.84, -6.72, 15.73], [12.8, -6.92, 15.53], [1.75, -2.72, 16.26], [6.74, -2.5, 16.29], [11.64, -2.35, 16.36], [4.12, -6.6, 16.18], [9.18, -6.57, 16.58], [14.11, -6.6, 16.39], [4.26, -3.13, 16.82], [9.23, -3.36, 16.6], [14.17, -2.96, 17.06], [6.64, -7.39, 16.59], [11.66, -7.58, 16.47], [1.68, -7.31, 16.78], [2.79, -2.96, 17.46], [7.83, -3.05, 17.36], [12.65, -2.82, 17.54], [5.2, -7.12, 17.29], [10.38, -7.27, 17.42], [0.25, -7.08, 17.5], [2.38, -4.29, 18.28], [7.37, -4.42, 18.08], [12.25, -4.27, 18.1], [4.77, -8.51, 18.01], [9.89, -8.67, 18.03], [14.62, -8.44, 18.18], [2.78, -1.71, 18.48], [7.97, -1.91, 18.49], [12.67, -1.73, 18.74], [5.3, -5.96, 18.41], [10.7, -6.27, 18.65], [0.35, -5.93, 18.64], [3.8, -0.67, 19.17], [8.91, -0.8, 19.19], [13.69, -0.63, 19.34], [6.31, -4.97, 19.18], [11.41, -4.98, 19.27], [1.32, -4.86, 19.36], [0.42, -3.68, 19.99], [5.55, -3.71, 19.82], [10.37, -3.91, 19.86], [2.95, -7.89, 19.78], [8.03, -8.04, 19.81], [12.76, -7.96, 20.05], [4.61, -1.4, 20.36], [9.75, -1.45, 20.39], [-0.25, -1.22, 20.48], [7.0, -5.77, 20.38], [12.36, -5.45, 20.51], [2.09, -5.57, 20.58], [8.79, -2.41, 9.71], [4.03, -0.44, 9.64], [1.3, -0.46, 9.66], [2.77, -4.78, 11.43], [4.9, -2.58, 10.81], [4.42, -4.56, 9.64], [4.27, -4.57, 1.31], [4.17, -0.39, 1.16], [7.15, -4.6, 1.17], [7.13, -0.37, 1.26], [10.07, -4.57, 1.24], [10.15, -0.38, 1.2], [13.16, -4.62, 1.29], [13.04, -0.34, 1.28], [1.09, -4.54, 1.32], [1.25, -0.38, 1.25], [4.18, -2.5, 3.32], [4.15, -6.71, 3.31], [7.12, -2.48, 3.32], [7.18, -6.72, 3.29], [10.16, -2.5, 3.27], [10.09, -6.7, 3.31], [13.1, -2.49, 3.32], [13.11, -6.72, 3.31], [1.18, -2.49, 3.32], [1.21, -6.71, 3.32], [4.17, -0.39, 5.36], [4.12, -4.62, 5.4], [7.15, -0.39, 5.39], [7.21, -4.61, 5.4], [10.11, -0.38, 5.48], [10.12, -4.6, 5.4], [13.12, -0.38, 5.39], [13.08, -4.62, 5.44], [1.15, -0.4, 5.38], [1.21, -4.61, 5.43], [4.11, -6.71, 7.56], [4.2, -2.52, 7.61], [7.24, -6.72, 7.54], [7.17, -2.52, 7.42], [10.11, -6.71, 7.59], [10.16, -2.47, 7.49], [13.09, -6.7, 7.47], [13.12, -2.51, 7.56], [1.18, -6.71, 7.58], [1.15, -2.54, 7.51], [4.59, -6.62, 11.86], [7.28, -5.45, 11.59], [10.31, -1.75, 11.55], [10.11, -4.69, 9.69], [10.18, -0.21, 9.44], [13.09, -4.52, 9.45], [13.14, -0.46, 9.68], [1.01, -4.7, 9.64], [7.06, 0.19, 11.44], [13.51, -5.86, 11.75], [10.21, -6.96, 11.72], [0.93, -7.3, 11.76], [13.01, -2.81, 11.71], [7.38, -2.58, 11.78], [1.65, -2.02, 12.03]]}, "notes_on_the_results": {"doubts": ["For the Al vacancy, at the interface: in this narrow cell it can travel through its periodic image, by a closed row of displaced atoms or by leaving a part of itself behind, which is no lone defect's route. Such forms, and the hops whose proposed paths do so, were set aside. ", "For the Al vacancy, at the interface: in r²SCAN, the cell without the defect is magnetic, which may be an artefact.", "For the Al vacancy, at the interface: the final single point at its lowest form is magnetic, which lowers it by 0.17 eV in r²SCAN, and it wasn't relaxed in that state.", "For the Al vacancy, at the interface: the final single point at its highest point along [001] is magnetic, which lowers it by 0.13 eV in r²SCAN, and it wasn't relaxed in that state.", "For the Al vacancy, at the interface: its highest hop along [001] moves 4 atoms at once, by 7.4 Å in all, in a cell only 8.4 Å wide, so its barrier may depend on that width.", "For the Al vacancy, at the interface: the final single point at its highest point along [1-10] is magnetic, which lowers it by 0.16 eV in r²SCAN, and it wasn't relaxed in that state.", "For the Al vacancy, at the interface: its highest hop along [1-10] moves 3 atoms at once, by 7.2 Å in all, in a cell only 8.4 Å wide, so its barrier may depend on that width.", "For the Al vacancy, in the perfect crystal: the final single point at its lowest form is magnetic, which lowers it by 0.44 eV in r²SCAN, 0.11 eV in PBEsol and 0.19 eV in RPBE, and it wasn't relaxed in that state.", "For the Al vacancy, in the perfect crystal: the final single point at its highest point in any direction is magnetic, which lowers it by 0.10 eV in r²SCAN, and it wasn't relaxed in that state."]}, "run_times": ["search for forms and paths on the learned potential PET-MAD, 2 runs (233 atoms): 5,923 to 17,808 s each on 16 vCPUs (AMD EPYC, Intel Xeon).", "r²SCAN relaxations of forms, paths and saddles in the DFT code, 69 runs (233 atoms): 261 to 5,404 s each on 16 vCPUs (AMD EPYC, AMD EPYC 9755, Intel Xeon, Intel Xeon 6975P-C, Intel Xeon Platinum 8375C, Intel Xeon Platinum 8488C).", "search for forms and paths on the learned potential PET-MAD, 15 runs (127 to 233 atoms): 8 to 3,372 s each on 8 vCPUs (AMD EPYC, Intel Xeon).", "r²SCAN single point, with a search for lower electronic states, in the DFT code, 24 runs (233 to 234 atoms): 138 to 293 s each on one H100.", "r²SCAN single point, with a search for lower electronic states, in the DFT code (233 atoms): 1,954 s on 32 vCPUs (AMD EPYC).", "PBEsol stresses of the perfect crystal, for its lattice, in the DFT code (2 atoms): 5 s on 16 vCPUs (AMD EPYC).", "PBEsol single point, with a search for lower electronic states, in the DFT code, 4 runs (233 to 234 atoms): 31 to 46 s each on one H100.", "RPBE stresses of the perfect crystal, for its lattice, in the DFT code (2 atoms): 5 s on 16 vCPUs (AMD EPYC).", "RPBE single point, with a search for lower electronic states, in the DFT code, 4 runs (233 to 234 atoms): 42 to 73 s each on one H100.", "r²SCAN relaxations of forms, paths and saddles in the DFT code, 9 runs (127 atoms): 173 to 1,181 s each on 8 vCPUs (AMD EPYC, Intel Xeon).", "r²SCAN single point, with a search for lower electronic states, in the DFT code, 10 runs (127 atoms): 43 to 68 s each on one H200.", "PBEsol single point, with a search for lower electronic states, in the DFT code, 3 runs (127 atoms): 24 to 33 s each on one H200.", "RPBE single point, with a search for lower electronic states, in the DFT code, 3 runs (127 atoms): 26 to 34 s each on one H200.", "r²SCAN single point, with a search for lower electronic states, in the DFT code (128 atoms): 397 s on 16 vCPUs (AMD EPYC).", "PBEsol single point, with a search for lower electronic states, in the DFT code (128 atoms): 121 s on 16 vCPUs (AMD EPYC).", "RPBE single point, with a search for lower electronic states, in the DFT code (128 atoms): 146 s on 16 vCPUs (AMD EPYC)."]}